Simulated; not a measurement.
{"molecule": "Fe(CO)3(NCMe)", "what": "The cross section and rate for the ionisation of (acetonitrile)tricarbonyliron by electrons, with its polarisability, in the gas", "formula": "C5H3FeNO3", "ligands": {"CO": "carbonyl", "NCMe": "acetonitrile"}, "about": "Each species is calculated as one molecule in vacuum, in its lowest form found. Molecules are chosen to fill series, and some have never been made.", "series": ["The ions of M(CO)3(NCMe), in the gas", "The ions of Fe(CO)3L (L neutral), in the gas"], "method": {"structure": "The lowest form found of the neutral, a triplet, from starts that the learned potential OrbMol-v2 proposed. It was relaxed in ωB97X-D3(BJ), in PySCF.", "cross_section": "The binary-encounter-Bethe (BEB) model of Kim and Rudd (Phys. Rev. A 50, 3954), a formula with no fitted constant, on the binding and kinetic energies of Hartree–Fock orbitals from PySCF 2.15.1. Those are in def2-TZVP. The level with the largest share (83%) of the orbital that ωB97X-D3(BJ)'s ion lacks is moved to ωB97M-V's vertical ionisation energy, as is any that lies above that, and the others keep Hartree–Fock's energies, which are often too deep. The rates depend strongly on those levels, so they're rougher than the peak. It's the total over all the ions that a collision gives, but leaves out excitation followed by autoionisation. Orbitals of like energies are listed together. Atoms beyond Ne have that basis uncontracted, and SBKJC core potentials, after Huo and Kim (Chem. Phys. Lett. 319, 576). Ionisation from those cores is left out.", "on_G₀W₀'s_levels": "The same sum, on ωB97X-D3(BJ)'s orbitals in that basis, with their binding energies from PySCF's G₀W₀ (density-fitted, by analytic continuation), and with no level moved. Each estimates a band of the photoelectron spectrum, without spin–orbit coupling, though beyond about 20 eV a real band often breaks up into satellites. Levels that DFT puts deeper than 40 eV only keep DFT's energies, and are marked so. A level's make-up is Löwdin's, in the free atoms' orbitals. Each spin has levels of its own, which only roughly stand for the ion's multiplets.", "dipole_and_polarisability": "ωB97M-V without its VV10 term, in PySCF, with all electrons in x2c-TZVPPall and diffuse functions. The polarisability is the electronic part alone, from the dipole in small static fields."}, "checks_against_measurements": ["On 1 measured peak cross section of a transition metal's compound, BEB on Hartree–Fock's levels is off by 0.30 Å² (2.0%), but that is too few to judge. BEB on G₀W₀'s levels is off by 9.7%.", "The rates, and the cross sections away from the peak, aren't checked.", "On 23 measured first photoelectron bands of transition metals' compounds (mostly closed shells), G₀W₀ is off by a mean of 0.25 eV (2.6%) and at most 0.7 eV, which passes the limit of 5% that was set beforehand. Their deeper levels aren't checked.", "On 16 measured polarisabilities (of hydrides, halides, three metallocenes and OsO4), ωB97M-V is off by a mean of 0.31 Å³ (3.6%), which passes the limit of 6% that was set beforehand, as do its trends. It had no case like this one, so this counts as unchecked."], "doubts": ["Some of these results are doubtful; see the notes after them."], "vertical_ionisation_energy_eV": {"ωB97M-V": 6.62, "PBE0-D3(BJ)": 6.85, "r²SCAN-D4": 7.33, "B2GP-PLYP-D3(BJ)": 6.63}, "Hartree–Fock_orbitals_[binding_eV,kinetic_eV,electrons]": [[5.9, 48.9, 1, "moved to the ionisation energy"], [9.5, 130.3, 2], [10.8, 161.7, 2], [11.1, 143.4, 2], [11.3, 162.2, 1, "moved to the ionisation energy"], [14.6, 40.1, 4], [15.3, 54.6, 2], [15.8, 53.2, 4], [16.2, 53.2, 3], [16.5, 63.8, 2], [16.9, 54.8, 3], [17.0, 78.6, 2], [17.4, 51.5, 2], [18.2, 27.0, 4], [18.5, 49.5, 2], [20.4, 46.1, 2], [20.5, 70.3, 2], [21.0, 71.0, 2], [21.1, 61.0, 1], [21.6, 59.2, 1], [29.4, 38.3, 2], [35.1, 60.8, 2], [39.8, 77.3, 6], [71.0, 103.5, 3], [73.4, 103.7, 3], [112.6, 56.2, 2], [308.4, 436.1, 10], [425.4, 602.0, 2], [560.8, 794.4, 6]], "BEB_cross_section_Å²": {"8 eV": 0.246, "10 eV": 0.619, "12 eV": 1.09, "15 eV": 1.84, "20 eV": 4.33, "30 eV": 9.59, "50 eV": 14.8, "70 eV": 16.6, "100 eV": 17.1, "200 eV": 14.9, "500 eV": 9.46, "1000 eV": 5.94}, "its_peak": {"eV": 95, "Å²": 17.1}, "BEB_rate_coefficient_for_Maxwellian_electrons_m³_per_s": {"kT = 2 eV": {"value": 7.3e-16, "with_the_methods'_highest_and_lowest_ionisation_energies": [4.9e-16, 7.3e-16]}, "kT = 3 eV": {"value": 3.7e-15, "with_the_methods'_highest_and_lowest_ionisation_energies": [2.9e-15, 3.7e-15]}, "kT = 5 eV": {"value": 1.9e-14, "with_the_methods'_highest_and_lowest_ionisation_energies": [1.7e-14, 1.9e-14]}, "kT = 10 eV": {"value": 9.9e-14, "with_the_methods'_highest_and_lowest_ionisation_energies": [9.4e-14, 9.9e-14]}}, "on_G₀W₀'s_levels": {"G₀W₀_levels_[binding_eV,kinetic_eV,electrons,make-up]": [[6.6, 112.1, 1, "57% Fe 3d"], [6.8, 136.5, 2, "75% Fe 3d"], [7.2, 135.0, 2, "57% Fe 3d"], [7.7, 145.3, 1, "71% Fe 3d"], [8.1, 159.8, 2, "84% Fe 3d"], [13.6, 54.8, 2, "28% C 2s, 27% C 2p"], [13.7, 80.6, 2, "29% Fe 3d, 24% O 2p"], [13.8, 42.8, 4, "44% N 2p, 34% C 2p"], [14.7, 55.0, 8, "64% O 2p, 28% C 2p"], [15.0, 53.3, 6, "54% O 2p, 31% C 2p"], [16.2, 53.6, 2, "43% N 2p"], [17.1, 27.7, 4, "63% C 2p, 26% H 1s"], [17.8, 71.5, 4, "55% O 2p, 20% O 2s"], [18.4, 50.4, 3, "31% C 2p, 22% C 2s"], [18.5, 51.8, 1, "24% C 2s, 23% C 2p"], [26.1, 39.7, 2, "48% C 2s, 24% C 2p"], [30.1, 61.8, 2, "44% N 2s, 29% C 2s"], [33.6, 78.4, 6, "58% O 2s"], [60.7, 102.7, 3, "99% Fe 3p", "DFT's"], [63.6, 103.9, 3, "99% Fe 3p", "DFT's"], [96.1, 55.8, 1, "96% Fe 3s", "DFT's"], [98.8, 56.2, 1, "96% Fe 3s", "DFT's"], [282.1, 435.4, 10, "99% C 1s", "DFT's"], [394.0, 601.3, 2, "99% N 1s", "DFT's"], [524.2, 793.7, 6, "100% O 1s", "DFT's"]], "BEB_cross_section_Å²": {"8 eV": 0.294, "10 eV": 1.02, "12 eV": 1.68, "15 eV": 2.79, "20 eV": 6.53, "30 eV": 12.7, "50 eV": 18.5, "70 eV": 20.4, "100 eV": 20.7, "200 eV": 17.8, "500 eV": 11.3, "1000 eV": 7.05}, "its_peak": {"eV": 90, "Å²": 20.8}, "BEB_rate_coefficient_for_Maxwellian_electrons_m³_per_s": {"kT = 2 eV": 1.1e-15, "kT = 3 eV": 5.5e-15, "kT = 5 eV": 2.8e-14, "kT = 10 eV": 1.3e-13}, "agreement": "Its first level, at 6.58 eV, is 1% below ωB97M-V's vertical ionisation energy. Its peak is 22% above that on Hartree–Fock's levels, and its rate at kT = 3 eV is 50% above theirs."}, "in_ωB97M-V": {"dipole_moment_D": 9.24, "mean_polarisability_Å³": 17.5}, "atoms_in_ωB97X-D3(BJ)_Å": "Fe 0.000 0.000 0.000; C -0.280 0.256 -1.800; O -0.418 0.447 -2.923; C -0.001 1.766 0.517; O 0.029 2.876 0.805; C 1.821 -0.255 -0.053; O 2.961 -0.373 -0.114; C -2.644 -3.006 2.289; C -1.806 -2.055 1.563; N -1.148 -1.309 0.994; H -2.424 -4.027 1.948; H -2.441 -2.930 3.366; H -3.704 -2.781 2.102", "notes_on_the_results": {"doubts": ["In the reference determinant of B2GP-PLYP-D3(BJ), Fe(CO)3(NCMe) is a mixture of spins (⟨S²⟩ is 2.77, against 2.00 for a pure triplet), which makes B2GP-PLYP-D3(BJ) less sure."]}, "run_times": ["ωB97X-D3(BJ) relaxations of a neutral species, with its vibrations, and its single points in four functionals and with spin–orbit coupling, and its ions at that structure, its Hartree–Fock orbitals and its dipole in small fields, in PySCF (13 atoms): 1,797 s on 8 vCPUs (AMD EPYC).", "ωB97X-D3(BJ) single points of a neutral and its cation, with the neutral's Hartree–Fock orbitals and G0W0 levels, in PySCF (13 atoms): 574 s on 8 vCPUs (Intel Xeon)."]}